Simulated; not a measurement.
{"formula": "CrB4", "space_group": "Pnnm", "property": "dilute substitutional solute", "of": {"solute": "Si"}, "method": {"name": "r²SCAN supercell, relaxed in a fixed cell and corrected for its strain", "program": "dft", "known_error": "In pure non-magnetic metals, plain r²SCAN missed 22 measured heats of solution by 0.13 eV on average and up to 0.5, 32 changes of volume by 0.6 Å³ and up to 3.8, with transition metals' the worst, and 18 bindings with a vacancy by 0.07 eV and up to 0.2, and all three heats at saturation were 0.3 to 0.7 eV too high; no compound was checked."}, "notes": ["One atom of Si took the place of one of B or Cr in a supercell of 80 atoms that repeats every 9.2 Å, and the atoms were relaxed in the fixed cell. Each of three unlike sites was calculated.", "An element's sites are numbered in the order in which the structure lists them."], "structure": {"cell": {"a": 4.705, "b": 5.445, "c": 2.846}, "sites": [["Cr", "2a", 0, 0, 0], ["B", "4g", 0.1632, 0.3684, 0], ["B", "4g", 0.2257, 0.6804, 0]], "relaxed_in": "r²SCAN", "starting_structure": "a calculated one from the Materials Project"}, "values": {"replaces": "B", "site": ["B", "4g", 0.1632, 0.3684, 0], "heat_of_solution_from_its_element_eV": 1.59, "chemical_potential_of_the_replaced_atom_for_that_heat_from_its_element_eV": -0.15, "heat_of_solution_at_saturation_eV": 1.59, "change_of_volume_Å3_per_solute_atom": 7.6}, "ground_state": {"method": "r²SCAN", "program": "dft", "energy_above_hull_meV_per_atom": 0, "magnetic_order": "none"}, "notes_on_the_results": {"notes": ["Its heat of solution on B1 is 1.59 eV, counted from Si (space group Fd-3m). That is for the growth of the host that favours the solute most, with a chemical potential, counted from the element at 0 K, of −0.15 eV for B, in equilibrium with solid CrB₂ from the Materials Project. The heat would be 1.99 eV on B2 and 3.22 eV on Cr, in the growth that favours each. So those differences needn't be site preferences. The Si prefers the site of B1 to that of Cr by 2.25 eV where the host is grown poorest in B, and the site of B1 to that of Cr by 1.48 eV where it is poorest in Cr. None of the compounds of Si that were calculated would form first in that growth, so the heat at saturation is the same. The higher the heat at saturation, the less dissolves.", "With the Si on B1, relaxing moves the nearest atoms: 4 B by 0.16 Å outwards on average. The Si stays on the site, and as nearest neighbours has 5 B at 1.90 to 2.13 Å and 1 Cr at 2.20 Å. By the cell's stress and the host's bulk modulus, each atom of Si would swell the crystal by 7.6 Å³, or 104% of a mean atom's volume. For the fixed cell's strain, 0.06 eV has been taken off its energy there. For a large misfit, larger cells changed the heats by up to 0.2 eV in our three tests, and may change them by more. This state has no moments, and no run started with one on the solute.", "On B2 the Si would change the volume by +8.6 Å³, and has 4 B at 1.90 to 2.03 Å and 3 Cr at 2.13 to 2.24 Å. On Cr it would change the volume by +1.1 Å³, and has 12 B at 2.02 to 2.28 Å.", "No site between the atoms was calculated. Each cell was relaxed again after the Si had been pushed 0.3 Å off its place, so that no symmetry could hold it. That gained no more than 0.02 eV. A lower form may still have been missed. Zero-point motion and the entropy of vibrations are left out."]}, "run_times": {"this_property": ["Choice of a supercell: 1 s on 16 vCPUs (Intel Xeon).", "r²SCAN single point, 9 runs: from 7 s (10 atoms, 2,048 k-points) to 2.7 min (80 atoms, 256 k-points) on 16 vCPUs (AMD EPYC), summing to 9.4 min.", "r²SCAN relaxation in a fixed cell, 9 runs (80 atoms, 3×3×3 k-mesh): from 23 s (5 steps) to 86 s (6 steps) on 16 vCPUs (AMD EPYC), summing to 6.5 min.", "Together these used 4.3 vCPU-hours.", "Its runs, timed or not, include those on the perfect crystal, but not any shared ones behind its elements' energies and its competing phases."]}}